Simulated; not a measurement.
{"material": "amorphous AlN", "defect": "holes trapped by the film itself, singly and as a closed-shell pair", "method": "These results are calculated by density functional theory, in the hybrid HSE06 unless a key names another functional. The film is modelled by 6 periodic cells, with no surface, which were chosen from 12 for a low energy and a wide gap. First the learned potential PET-MAD-S 1.6 quenched them from the melt at about 100 K/ps, with springs to keep hot anions from pairing. r²SCAN then aged each by keeping whichever of over 100 local disturbances lowered it, and r²SCAN+rVV10 relaxed it to zero stress. Plain r²SCAN then relaxed its atoms once more. Each site is one cell, with the deepest trap that was found in it at each charge. A pair can lie elsewhere than a single carrier, or switch several bonds, so U needn't be one trap's. Our plane-wave PAW DFT code relaxed each charge at fixed volume and spin, first in r²SCAN (500 eV) from distorted starts and from the neighbouring charges' structures, and then in HSE06 (450 eV) from the best of those, at the k-point (¼, ¼, ¼), with Γ too for the band edges. Spin–orbit coupling and zero-point motion are left out. Charged cells have Kumagai and Oba's correction, and vertical levels that of Gake et al., both in our own code, with the film's dielectric constants from perturbation theory in r²SCAN, at Γ in one to three of its cells.", "known_error": "In our tests, mostly on vacancies, H and main-group guests in oxides and nitrides, a site's thermodynamic level in HSE06 moved by 0.05 eV in VASP at the same structures (root mean square), by 0.2 in a cell four times as large, and by 0.2 with 60% more starts, which moved a mean of six sites by 0.1. Most hardly moved, and a few by 1 eV or more. Those starts moved HSE06's vertical levels by 0.4 eV, and formation energies in both HSE06 and r²SCAN by 0.2, apart from two sites in Si₃N₄. Where we compared them, HSE06's gaps of such cells lay from about 1.5 eV under measured ones (SiO₂ and AlN) to about 1 over (Nb₂O₅), so whether a level near an edge is in a real film's gap isn't settled.", "check_against_measurements": "We found no measured level of an identified defect in an amorphous nitride. In HSE06, eleven vertical levels in amorphous oxides were 0.9 eV from measured absorption, photoemission and detrapping energies (root mean square), which misses our bar of 0.6, though an absorption also has the attraction that these leave out. The error in a change was 1.2 eV, against 2.1 for predicting none. HSE06's thermodynamic levels in two silicate glasses failed against redox potentials in melts: under 80% of pairs were in order, and changes were worse than predicting none. A melt compensates each charge and these cells don't, and the errors follow the defect's charge, by about 1 eV for each unit.", "definitions": "A level is the Fermi level at which two relaxed charges are equal in energy, whatever barrier lies between them. A vertical level keeps the atoms of its first charge, and has no attraction between electron and hole. Each method's edges are its own highest filled and lowest empty levels of the same cell with nothing added. They can be tail states, and they and the film's own traps can lie on the miscoordinated atoms that a fast quench leaves. U is the level at which a charge gains an electron less that at which it loses one. A carrier counts as spread if under about half of it lies in a sphere of 15 atoms' volume. So small a cell can't hold a shallow, hydrogen-like state. A state with no unpaired electron is spin-restricted. Each method has its own state of each charge, which is the lowest that it found, except that one with a spread carrier has to be 0.7 eV lower to count. Charges that weren't tried can be lower, as the film itself can trap further carriers. A bond is any contact within 0.45 Å of the covalent radii's sum that no third atom bridges at over 80°. An atom's spin or share is that in its Voronoi cell.", "charges_tried": ["+2", "+1", "0"], "site": "1 of 6", "the_host_cells_atoms_by_number_of_bonds_in_r2scan": {"Al": {"3": 3, "4": 49, "5": 2}, "N": {"3": 2, "4": 51, "5": 1}}, "structure_before_relaxing_made_from_the_r2scan_host": {"lattice_angstrom": [[10.972, -0.127, -0.09], [-0.129, 10.337, -0.141], [-0.092, -0.14, 10.443]], "positions_angstrom": {"Al1": [5.47, 5.63, 4.34], "Al2": [7.01, 1.34, 4.86], "Al3": [6.74, 2.03, 1.72], "Al4": [10.19, 6.32, 4.29], "Al5": [3.84, 8.6, 9.27], "Al6": [10.75, 4.83, 9.37], "Al7": [0.8, 8.57, 9.4], "Al8": [9.38, 4.44, 1.67], "Al9": [1.65, 6.93, 5.14], "Al10": [2.84, 5.23, 2.66], "Al11": [7.05, 6.81, 0.55], "Al12": [7.99, 4.62, 7.83], "Al13": [0.64, 9.15, 3.95], "Al14": [5.4, 4.92, 1.94], "Al15": [9.89, 7.21, 7.39], "Al16": [7.62, 1.52, 7.86], "Al17": [5.3, 0.27, 7.46], "Al18": [8.82, 9.22, 3.79], "Al19": [3.38, 9.88, 4.87], "Al20": [5.1, 5.78, 8.97], "Al21": [0.51, 3.76, 3.93], "Al22": [2.85, 6.71, 0.05], "Al23": [0.71, 2.56, 0.64], "Al24": [5.67, 0.58, 10.02], "Al25": [2.01, 1.23, 3.03], "Al26": [10.78, 9.93, 0.9], "Al27": [3.81, 2.55, 0.87], "Al28": [4.61, 7.52, 6.63], "Al29": [10.83, 4.55, 6.49], "Al30": [7.0, 8.49, 8.48], "Al31": [8.34, 4.03, 4.35], "Al32": [1.98, 2.13, 6.27], "Al33": [9.34, 7.15, -0.18], "Al34": [4.79, 7.89, 2.25], "Al35": [5.08, 0.34, 2.57], "Al36": [6.36, 3.67, 9.68], "Al37": [7.57, 9.3, 1.2], "Al38": [2.52, 3.76, 8.76], "Al39": [2.58, 9.75, 1.14], "Al40": [0.64, 7.19, 1.79], "Al41": [4.37, 2.76, 3.86], "Al42": [7.81, 6.54, 2.83], "Al43": [3.14, 4.66, 5.68], "Al44": [10.6, 0.41, 8.47], "Al45": [9.1, 2.41, 10.29], "Al46": [0.74, 9.64, 6.51], "Al47": [8.67, 9.6, 6.28], "Al48": [2.26, 6.15, 7.94], "Al49": [7.73, 6.75, 5.73], "Al50": [2.4, 0.83, 9.16], "Al51": [5.85, 8.85, 4.79], "Al52": [9.99, 1.54, 5.62], "Al53": [9.47, 1.6, 2.7], "Al54": [5.18, 3.38, 6.76], "N55": [8.71, 6.1, 1.23], "N56": [3.77, 8.3, 0.71], "N57": [3.51, 0.99, 1.84], "N58": [4.13, 0.13, 9.01], "N59": [1.88, 8.89, 5.3], "N60": [8.19, 7.98, 7.05], "N61": [5.94, 7.04, 5.39], "N62": [6.19, 1.79, 6.59], "N63": [10.28, 0.98, 10.23], "N64": [6.8, 0.02, 8.61], "N65": [6.06, 4.54, 7.99], "N66": [1.33, 0.89, 7.56], "N67": [0.32, 3.02, 5.7], "N68": [9.24, 0.91, 7.22], "N69": [8.5, 4.9, 6.07], "N70": [7.76, 8.08, 10.09], "N71": [6.0, 5.39, 0.2], "N72": [1.4, 10.07, 10.19], "N73": [8.68, 7.36, 4.2], "N74": [1.93, 4.93, 4.28], "N75": [0.96, 4.72, 8.14], "N76": [0.52, 7.38, 3.55], "N77": [1.17, 9.91, 2.4], "N78": [2.24, 7.64, 8.94], "N79": [10.5, 3.85, 0.26], "N80": [7.4, 9.87, 4.85], "N81": [2.93, 1.44, 4.68], "N82": [0.0, 6.48, 6.11], "N83": [4.41, 6.22, 2.89], "N84": [2.27, 2.5, 10.09], "N85": [6.92, 4.95, 3.31], "N86": [10.84, 8.04, 0.34], "N87": [8.68, 2.14, 4.41], "N88": [3.38, 5.31, 9.24], "N89": [8.44, 2.71, 1.56], "N90": [4.63, 9.35, 6.15], "N91": [3.94, 3.73, 2.26], "N92": [9.92, 4.64, 3.47], "N93": [5.26, 7.59, 8.43], "N94": [9.4, 5.9, 8.72], "N95": [4.79, 4.11, 5.09], "N96": [5.9, 1.79, 3.42], "N97": [3.23, 3.27, 7.09], "N98": [8.01, 3.02, 8.94], "N99": [3.1, 6.41, 6.32], "N100": [10.26, 9.9, 5.0], "N101": [9.12, 10.03, 2.12], "N102": [0.51, 2.34, 2.6], "N103": [4.54, 9.26, 3.49], "N104": [6.39, 0.22, 1.23], "N105": [1.79, 5.93, 1.28], "N106": [6.67, 7.82, 2.07], "N107": [5.6, 2.51, 0.18], "N108": [10.71, 8.84, 7.85]}}, "gap_in_hse06_ev": 3.72, "gap_in_r2scan_ev": 2.96, "levels": [{"charges": "+2/+1", "above_valence_edge_in_hse06_ev": 0.32, "below_conduction_edge_in_hse06_ev": 3.41, "above_valence_edge_in_r2scan_ev": -0.53}, {"charges": "+1/0", "above_valence_edge_in_hse06_ev": 0.64, "below_conduction_edge_in_hse06_ev": 3.08, "above_valence_edge_in_r2scan_ev": 0.16}, {"charges": "+2/0", "above_valence_edge_in_hse06_ev": 0.48, "below_conduction_edge_in_hse06_ev": 3.24, "above_valence_edge_in_r2scan_ev": -0.19}], "vertical_levels": [{"from_charge": "+1", "to_charge": "0", "above_valence_edge_in_hse06_ev": 1.78, "below_conduction_edge_in_hse06_ev": 1.95}], "u_by_charge_in_hse06_ev": {"+1": 0.32}, "states_in_hse06": [{"charge": "+2", "unpaired_electrons": 0, "carriers": "bound", "lowest_of_the_charges_tried_at_fermi_levels": "below 0.32 eV", "correction_included_in_hse06_ev": 0.78, "new_bonds_between_anions": ["N63–N72 at 1.58 Å"], "trapped_pairs": [{"what": "two holes, in a new bond", "mainly_on": [{"atom": "N63", "bonds": "N at 1.58, Al at 1.95, Al at 1.98, Al at 2.01 Å"}, {"atom": "N72", "bonds": "N at 1.58, Al at 1.86, Al at 1.88, Al at 1.98 Å"}]}], "unpaired_electrons_tried_in_either_method": [0], "starts": {"HSE06": 2, "r²SCAN": 9}, "largest_force_ev_per_angstrom": 0.029, "relaxed_positions_of_atoms_that_moved_over_0.15_angstrom": {"Al26": [10.62, 9.75, 1.16], "Al45": [8.97, 2.63, 10.28], "Al50": [2.46, 0.93, 9.05], "N63": [11.04, 0.55, 10.32], "N72": [1.28, 10.21, 10.05]}}, {"charge": "+1", "unpaired_electrons": 1, "carriers": "bound", "lowest_of_the_charges_tried_at_fermi_levels": "above 0.32 eV and below 0.64 eV", "correction_included_in_hse06_ev": 0.19, "atoms_with_most_spin": [{"atom": "N72", "spin": 0.7, "bonds": "Al at 1.82, Al at 1.84, Al at 1.86 Å"}], "other_minima": [{"uncorrected_energy_over_this_in_hse06_ev": 0.42, "unpaired_electrons": 1}], "unpaired_electrons_tried_in_either_method": [1], "starts": {"HSE06": 6, "r²SCAN": 8}, "largest_force_ev_per_angstrom": 0.008, "relaxed_positions_of_atoms_that_moved_over_0.15_angstrom": {"Al26": [10.6, 9.88, 1.03], "Al50": [2.47, 0.91, 9.04], "N63": [10.43, 0.89, 10.27], "N72": [1.58, 10.02, 10.04]}}, {"charge": "0", "unpaired_electrons": 0, "lowest_of_the_charges_tried_at_fermi_levels": "above 0.64 eV", "unpaired_electrons_tried_in_either_method": [0], "starts": {"HSE06": 2, "r²SCAN": 3}, "largest_force_ev_per_angstrom": 0.013}]}